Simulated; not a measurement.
{"formula": "NaHgMnCl5", "space_group": "C2/c", "property": "relaxed structure and formation energy", "method": {"name": "r²SCAN+U+rVV10 (U = 1.7 eV on Mn)", "program": "dft", "known_error": "On oxides and halides with a U in our tests, it missed measured formation enthalpies by 0.03 eV per atom and volumes by 2% on average. Its competing phases and elements may have used any of our builds. Put on one zero, their energies agreed within 0.13 meV per atom in nine of ten, but about one magnetic run in fifty ended in another state."}, "notes": ["A learned potential took the relaxation's first steps, and DFT finished it. No distortion of lower symmetry was looked for, except any that an order of spins or orbitals brings, so the crystal may be unstable against one.", "The values with spin–orbit coupling rest on a further run, with no atom moved and the spins started along c. All the others leave it out.", "The hull is built from a list of measured and predicted phases of these elements, in the same method. Most of those were relaxed by a learned potential and then loosely by DFT, which in a few left the potential's cell as it was.", "The energies of the metals with a U, and of O₂, F₂ and Cl₂, each have a shift that is fitted to measured formation enthalpies.", "A label such as Cl1 counts that element's sites, in the structure's order.", "The formation energy is relative to bcc Na, solid Hg, Mn's fitted energy and Cl₂'s fitted energy.", "Our list of phases has no other structure of this formula, so none was compared.", "Its gap is called direct or indirect in the zone of the magnetic cell, which is twice as large as the crystal's primitive cell and folds its bands.", "In our tests on five chlorides and bromides, the gap in r²SCAN with a U was up to 1.5 eV too narrow.", "r²SCAN+U+rVV10 can choose the wrong magnetic order, or give one to a crystal that really has none."], "structure": {"cell": {"a": 8.479, "b": 11.522, "c": 9.094, "beta": 111.54}, "sites": [["Na", "4e", 0, 0.3613, 0.25], ["Hg", "4a", 0, 0, 0], ["Mn", "4e", 0, 0.6856, 0.25], ["Cl", "4e", 0, 0.1024, 0.25], ["Cl", "8f", 0.1558, 0.1972, 0.64], ["Cl", "8f", 0.1679, 0.4389, 0.9542]], "relaxed_in": "r²SCAN+U+rVV10 (U = 1.7 eV on Mn)", "before_relaxation": {"source": "a calculated one from the Alexandria database", "space_group": "C2/c", "cell": {"a": 8.711, "b": 11.595, "c": 9.469, "beta": 112.75}, "sites": [["Na", "4e", 0, 0.3517, 0.25], ["Hg", "4a", 0, 0, 0], ["Mn", "4e", 0, 0.6821, 0.25], ["Cl", "4e", 0, 0.0987, 0.25], ["Cl", "8f", 0.1441, 0.2027, 0.6381], ["Cl", "8f", 0.1665, 0.4451, 0.9409]]}}, "values": {"formation_energy_eV_per_atom": -1.346, "energy_above_hull_meV_per_atom": 80, "band_gap_eV": 2.42, "gap_is_direct": true, "least_direct_gap_eV": 2.42, "density_g_per_cm3": 3.66, "volume_Å3_per_atom": 25.83, "magnetic_order": "antiferromagnetic", "kind_of_order_is_decided_in_this_method": true, "net_moment_μB_per_formula_unit": 0.0, "formation_energy_with_spin_orbit_eV_per_atom": -1.341, "band_gap_with_spin_orbit_eV": 2.4, "dimensions_of_bonding": 3, "is_polar": false, "nearest_neighbours_Å": {"Mn–Cl": 2.35, "Hg–Cl": 2.56, "Na–Cl": 2.8}, "neighbours": {"Na": "5 Cl (2 at 2.80, 2 at 2.97 and 1 at 2.98 Å)", "Hg": "6 Cl (2 at 2.56, 2 at 2.70 and 2 at 2.78 Å) [HgCl₆ octahedron, angles 81 to 99°]", "Mn": "4 Cl (2 at 2.35 and 2 at 2.36 Å) [MnCl₄ tetrahedron, angles 105 to 114°]", "Cl1": "2 Hg at 2.56 Å (125° apart) and 1 Na at 2.98 Å", "Cl2": "1 Mn at 2.35 Å, 1 Hg at 2.70 Å and 1 Na at 2.80 Å", "Cl3": "1 Mn at 2.36 Å, 1 Hg at 2.78 Å and 1 Na at 2.97 Å"}, "shortest_distances_of_other_pairs_Å": {"Na–Mn": 3.74}, "lowest_mixture_of_other_formulas": [{"formula": "HgCl2", "space_group": "Pnma", "share_of_atoms": 0.375, "formation_energy_eV_per_atom": -0.77, "structure_is_from": "the Materials Project"}, {"formula": "MnCl2", "space_group": "R-3m", "share_of_atoms": 0.312, "formation_energy_eV_per_atom": -1.635, "structure_is_from": "the Materials Project"}, {"formula": "Na6MnCl8", "space_group": "Fm-3m", "share_of_atoms": 0.312, "formation_energy_eV_per_atom": -2.003, "structure_is_from": "the Materials Project"}], "energy_above_that_mixture_meV_per_atom": 80}, "notes_on_the_results": {"notes": ["Through its 5 Cl, Na shares edges with 2 Hg and 1 Mn, and corners with 2 Hg and 2 Mn. Through its 6 Cl, Hg shares edges with 2 Na, and corners with 2 Na, 2 Hg (Hg–Cl–Hg 125°) and 4 Mn. Through its 4 Cl, Mn shares an edge with 1 Na, and corners with 2 Na and 4 Hg.", "Occupations of the d shells' natural orbitals, out of 1 for each spin, with U = 1.7 eV on Mn: Mn, majority 1.00 × 2, 0.99 × 3 and minority 0.08, 0.07 × 2, 0.04, 0.03."]}, "run_times": {"relaxation_and_ground_state": ["The learned potential PET-OMat, first guess at the structure, which DFT may not use (16 atoms): 8 s on 4 vCPUs (Intel Xeon).", "r²SCAN+U+rVV10 single point, 5 runs (16 atoms, 24 k-points, spin-polarised): from 29 s (light settings) to 44 s on 4 vCPUs (Intel Xeon), summing to 2.9 min.", "r²SCAN+U+rVV10 single point, 13 runs (spin-polarised): from 7 s to 49 s (both of those: 32 atoms, 12 k-points, light settings) on 16 vCPUs (Intel Xeon), summing to 4.2 min.", "r²SCAN+U+rVV10 relaxation (16 atoms, 24 k-points, spin-polarised, 7 steps): 19 s on 16 vCPUs (Intel Xeon).", "r²SCAN+U+rVV10 single point with band energies, 3 runs (32 atoms, spin-polarised): from 23 s (8 k-points, bands at 13 k-points) to 89 s (48 k-points, bands at 62 k-points) on 16 vCPUs (Intel Xeon), summing to 2.7 min.", "r²SCAN+U+rVV10+SOC single point with band energies (32 atoms, 8 k-points, bands at 13 k-points): 1.7 min on 16 vCPUs (Intel Xeon).", "Together these used 2.6 vCPU-hours."]}}